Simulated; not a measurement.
{"formula": "C10H12N2O3S", "space_group": "P-1", "property": "Bader charges", "method": {"name": "r²SCAN+rVV10, with Bader's analysis of the density", "program": "our DFT code", "known_error": "In our tests on over 100 crystals, our DFT code's and VASP's mean charges of an element differed by 0.01 e in the median, and by about 0.3 e at most, in perchlorates, where our DFT code's match a calculation with all the electrons."}, "notes": ["Sites are numbered by element in the order of the structure's list, and are given only where an element's atoms differ by 0.05 e or more.", "A Bader charge is not an oxidation state: in a salt it's usually smaller, and in an alloy it also counts how the atoms share the space.", "Our own script averages the atoms' charges, and gives any maximum of the density on a bond between two like atoms of a non-metal or metalloid to those atoms.", "The remaining notes are on the crystal's structure and ground state.", "In a crystal of molecules, the gap in r²SCAN+rVV10 was typically 35 to 45% narrower than by G₀W₀ in our tests."], "structure": {"cell": {"a": 6.652, "b": 7.97, "c": 9.947, "alpha": 89.13, "beta": 89.12, "gamma": 85.91}, "sites": [["C", "2i", -0.0089, 0.2467, 0.0149], ["C", "2i", 0.0671, 0.6513, 0.0952], ["C", "2i", 0.0766, 0.4094, 0.8191], ["C", "2i", 0.1086, 0.9043, 0.7907], ["C", "2i", 0.1951, 0.2056, 0.0384], ["C", "2i", 0.2325, 0.904, 0.4418], ["C", "2i", 0.2807, 0.3701, 0.8427], ["C", "2i", 0.3004, 0.546, 0.3984], ["C", "2i", 0.3395, 0.2689, 0.9525], ["C", "2i", 0.4364, 0.6326, 0.3202], ["H", "2i", 0.02, 0.0194, 0.8193], ["H", "2i", 0.0237, 0.8339, 0.7198], ["H", "2i", 0.0335, 0.4899, 0.734], ["H", "2i", 0.0865, 0.8661, 0.4101], ["H", "2i", 0.2256, 0.6161, 0.1087], ["H", "2i", 0.1799, 0.6081, 0.4562], ["H", "2i", 0.2443, 0.1289, 0.124], ["H", "2i", 0.2505, 0.937, 0.7453], ["H", "2i", 0.229, 0.0406, 0.4487], ["H", "2i", 0.2749, 0.8462, 0.5379], ["H", "2i", 0.4182, 0.5746, 0.7486], ["H", "2i", 0.4979, 0.2404, 0.9735], ["O", "2i", 0.1523, 0.3123, 0.4629], ["O", "2i", 0.1618, 0.8033, 0.9059], ["O", "2i", 0.4268, 0.2803, 0.3395], ["N", "2i", 0.2947, 0.3747, 0.4], ["N", "2i", 0.4228, 0.4463, 0.758], ["S", "2i", 0.4254, 0.8514, 0.3184]], "relaxed_in": "r²SCAN+rVV10", "starting_structure": "a measured one from the Crystallography Open Database"}, "values": {"mean_charges_e": {"C": 0.19, "H": 0.12, "O": -0.78, "N": -0.59, "S": 0.21}, "charges_of_unlike_sites_e": {"C1": 0.52, "C2": 0.0, "C3": -0.01, "C4": 0.44, "C5": -0.02, "C6": -0.18, "C7": 0.36, "C8": 0.41, "C9": -0.02, "C10": 0.41, "H1": 0.05, "H2": 0.05, "H3": 0.07, "H4": 0.07, "H5": 0.06, "H6": 0.15, "H7": 0.08, "H8": 0.06, "H9": 0.14, "H10": 0.08, "H11": 0.51, "H12": 0.09, "O1": -0.57, "O2": -1.16, "O3": -0.59, "N1": 0.15, "N2": -1.33}, "mean_basin_volumes_Å3": {"C": 9.8, "H": 5.7, "O": 15.8, "N": 10.6, "S": 25.1}}, "ground_state": {"method": "r²SCAN+rVV10", "program": "our DFT code", "energy_above_hull_meV_per_atom": 331, "magnetic_order": "none"}, "notes_on_the_results": {"notes": ["The remaining notes are on the crystal's structure and ground state.", "Its volume ends 7% smaller than in the measured structure from which it began. The calculation leaves out thermal and zero-point expansion."]}, "run_times": {"this_property": ["Our DFT code, r²SCAN+rVV10 single point with Bader charges (56 atoms, 72 k-points): 40 s on 16 vCPUs (Intel Xeon)."]}}